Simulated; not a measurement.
{"film": "amorphous In–Ga–Zn oxide (In:Ga:Zn = 1:1:2)", "defect": "one H in an oxygen vacancy", "method": "Plane-wave PAW DFT in VASP 6.6.1, with the potentials In_d, Ga_d_GW, Zn, O and H, at 450 eV, in a periodic amorphous cell of about 72 metal atoms, made self-consistent at the one k-point (¼, ¼, ¼). Each run begins with a rough one in PBEsol, which in a charged cell gives a BRMIX warning, as it starts from neutral atoms. Every run is a single point at a structure that r²SCAN relaxed in our DFT code, in a cell that a learned potential had quenched. A defect's structure is a minimum from a search about one site. It needn't be the lowest there, nor its charge the stable one. The cell has one defect for about 100 O, and a uniform background cancels any charge. Its O are matched to the perfect film's by the least movement, which also names any vacant site, and a distance from the defect is from the nearest of that site and its H. r²SCAN and LAK are meta-GGAs, and HSE06 is a screened hybrid. A quadrupole coupling, as NMR sees it, is C_Q = eQV_zz/h, where V_zz is the largest principal value in size of the electric field gradient at the nucleus, with the atoms at rest and no spin. η is that tensor's asymmetry, from 0 to 1, and near 1 the sign of C_Q means little. Q is 2.85783 for ²H, −25.58 for ¹⁷O, 772 for ¹¹⁵In, 107 for ⁷¹Ga and 122 for ⁶⁷Zn, in mb (Pyykkö, Mol. Phys. 116, 1328, 2018), the last good to 8%. The cores are frozen, so their polarisation is left out. The atoms described are any H, any hydroxyl's O, the nearest metal to any H on metal and, where electrons are trapped, the nearby metal or pair of metals whose spheres gain most s electrons in r²SCAN. Beside an H, those must also match the metals that hold the electrons in our DFT code. If that leaves no O or no metal, the most changed one is added, which is that within 4 Å whose 1s level the defect moves most, up or down. In, Ga and Zn count as bonded to O within 2.65, 2.35 and 2.5 Å, and to H within 2.45, 2.2 and 2.25, and H to O within 1.3.", "film's_making": "The film is modelled by 8 cubic, periodic and stoichiometric cells of 162 atoms, with no surface and no hydrogen of their own. A learned potential cooled each from a melt, at 30 K/ps from 1,900 to 700 K, at no pressure. Most compositions were cooled more slowly, but those like this one then tend to crystallise. r²SCAN relaxed the cells to zero pressure, though a cube keeps a shear stress of about 1 GPa, and aged them: it put a vacancy (neutral, and +2) or a proton at each O, or a hydride beside each metal atom, relaxed, undid that and relaxed again, and kept any form that was over 0.04 eV lower with no O–O or metal–metal bond. A wider search can still find lower ones. A sputtered or ALD film isn't made so, and its structure may differ.", "known_errors": "Against PySCF's r²SCAN with all electrons in 11 small molecules, the gradients at In, Ga and Zn were on average 10 to 12% too small with the usual potentials, and 2 to 4% with semicore ones, which free the next s and p shells. With either they were about 4% too small at O, and 3% too large at H. In four cells of amorphous InGaZnO₄, semicore potentials raised In's by 10%, Ga's by 9% and Zn's by 4%. No value here is corrected for that. In five defects' cells with the usual potentials, a cutoff of 600 eV or four k-points moved an element's in r²SCAN by under 1% on average. No larger cell was tried, and no second code has repeated a film.", "lab_check": "Against seven measured couplings of Zn, Ga and O in crystalline oxides and hydroxides, r²SCAN's median miss was 20%, which misses our bar of 15%, LAK's 20% and HSE06's 18%. r²SCAN's were 20 to 26% too small at three Ga, 43% at the one Zn, and up to 17% too large at three O. With semicore potentials, which we tried afterwards, its median miss was 18%. We found none at In or H, or in a film.", "series": "Quadrupole couplings: single H atoms in oxygen vacancies in amorphous In–Ga–Zn oxide (In:Ga:Zn = 1:1:2)", "cell": {"name": "cell 5, site 81", "atoms_with_no_defect": "In18 Ga18 Zn36 O90", "side_Å": 12.83, "film's_density_g/cm³": 5.67}, "charge": "+1", "hydrogen_is": "H on metal", "metals_about_the_vacant_site_in_the_perfect_film": "InGaZn2", "atoms_within_4_Å_of_the_defect_or_described_below,_by_their_numbers_in_this_cell,_xyz_in_Å": "the vacant site: 0.19 0.18 0.45; H 161: 0.00 0.00 0.00; Zn 38: -0.44 -1.63 -0.02; Zn 65: -1.52 0.84 -0.33; In 10: 2.02 0.74 -0.66; O 153: 1.38 2.26 0.69; Ga 18: 0.63 1.74 2.31; O 85: -1.01 2.32 1.75; O 91: 0.88 0.16 3.25; O 72: 0.79 -2.54 -1.16; O 84: 1.24 0.90 -2.54; O 137: -0.88 2.57 -1.22; O 93: -0.88 -2.21 1.89; O 143: -2.18 0.38 -2.24; O 159: -3.04 0.66 0.77; O 156: -2.10 -2.43 -0.63; Zn 70: -0.96 -1.03 3.40; O 150: 1.92 -2.53 1.70; O 77: 3.31 -0.90 -0.85; Zn 42: 2.52 -2.48 -0.12; Zn 56: 2.46 -1.13 2.86; Ga 28: 0.32 2.49 -2.63; In 6: -0.45 3.86 0.38; Zn 54: -3.16 -1.22 -1.67; Zn 53: 0.61 -2.41 -3.11", "nuclei": [{"nucleus": "²H of atom 161", "is": "an H on metal", "neighbours_(and_how_many_O_each_metal_has)": "Zn at 1.68 Å (3 O), Zn at 1.77 Å (3 O), In at 2.25 Å (4 O); nearest O at 2.73 and 2.90 Å", "C_Q_MHz": {"r²SCAN": -0.04, "LAK": -0.041, "HSE06": -0.042}, "η": {"r²SCAN": 0.57, "LAK": 0.57, "HSE06": 0.52}}, {"nucleus": "¹⁷O of atom 153", "is": "the most changed O within 4 Å", "neighbours_(and_how_many_O_each_metal_has)": "Ga at 1.86 Å (4 O), Zn at 2.04 Å (4 O), In at 2.13 Å (4 O), In at 2.46 Å (6 O)", "from_the_defect_Å": 2.4, "in_the_perfect_film": "Ga at 1.90 Å (5 O), Zn at 1.98 Å (4 O), In at 2.24 Å (6 O), In at 2.27 Å (5 O)", "moved_from_there_Å": 0.27, "in_the_perfect_film_in_r²SCAN": {"C_Q_MHz": 2.81, "η": 0.89}, "C_Q_MHz": {"r²SCAN": 4.08, "LAK": 3.99, "HSE06": 4.16}, "η": {"r²SCAN": 0.15, "LAK": 0.12, "HSE06": 0.18}}, {"nucleus": "⁶⁷Zn of atom 38", "is": "the nearest metal to an H on metal", "neighbours": "O at 1.91, 1.94 and 2.04 Å; H at 1.68 Å; nearest metal Zn at 2.72 Å", "from_the_defect_Å": 1.68, "in_the_perfect_film": "O at 1.93, 1.94, 1.97 and 2.05 Å; nearest metal Zn at 2.83 Å", "moved_from_there_Å": 0.15, "in_the_perfect_film_in_r²SCAN": {"C_Q_MHz": 26.4, "η": 0.23}, "C_Q_MHz": {"r²SCAN": 19.7, "LAK": 20.2, "HSE06": 20.3}, "η": {"r²SCAN": 0.39, "LAK": 0.38, "HSE06": 0.37}}], "other_atoms_within_4_Å": {"columns": "the atom (and its neighbours), its distance from the defect in Å, C_Q in MHz in the perfect film in r²SCAN, the same here in r²SCAN, LAK and HSE06, and η here in r²SCAN", "rows": ["Zn 65 (3 O and 1 H, was 4 O) 1.77 22.8 -23.4 -23.6 -24.5 0.29", "In 10 (4 O and 1 H, was 5 O) 2.21 -181 224 222 240 0.13", "Ga 18 (4 O, was 5 O) 2.46 -19.9 -17.3 -17.2 -18.0 0.57", "O 85 (In2Ga, was In2GaZn) 2.78 3.42 3.56 3.41 3.73 0.35", "O 91 (InGaZn2) 2.88 -2.45 -2.63 -2.58 -2.70 0.58", "O 72 (Zn4) 2.90 2.72 2.96 2.81 3.04 0.56", "O 84 (InGaZn) 2.97 5.70 5.88 5.48 6.12 0.49", "O 137 (In2GaZn) 2.98 2.61 2.39 -2.35 2.53 0.97", "O 93 (GaZn3) 2.99 3.51 3.27 3.15 3.36 0.73", "O 143 (InZn3) 3.15 4.01 4.06 3.83 4.22 0.19", "O 159 (InZn2) 3.21 3.78 3.82 3.49 4.00 0.62", "O 156 (Zn4) 3.27 -0.83 -0.81 -0.77 -0.81 0.28", "Zn 70 (4 O) 3.39 -22.9 -24.2 -24.5 -25.5 0.65", "O 150 (GaZn2) 3.45 4.40 4.44 4.07 4.61 0.38", "O 77 (In3Zn) 3.53 -0.81 -1.73 -1.69 -1.86 0.26", "Zn 42 (4 O) 3.53 17.1 18.2 18.6 18.5 0.37", "Zn 56 (4 O) 3.56 -10.3 13.2 13.5 13.9 0.76", "Ga 28 (4 O) 3.63 10.3 11.1 11.1 11.4 0.84", "In 6 (6 O) 3.74 147 197 194 208 0.32", "Zn 54 (4 O) 3.78 -20.2 -19.8 -20.0 -20.6 0.65", "Zn 53 (4 O) 3.98 24.0 24.2 24.6 24.7 0.56"]}, "run_times": ["r²SCAN ground state, with core levels and field gradients, in VASP, 2 runs (162 atoms): 526 to 559 s each on 16 vCPUs (AMD EPYC).", "LAK ground state, with core levels and field gradients, in VASP (162 atoms): 876 s on 16 vCPUs (AMD EPYC).", "HSE06 ground state, with core levels and field gradients, in VASP (162 atoms): 2,996 s on 16 vCPUs (AMD EPYC)."]}